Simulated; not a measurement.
{"formula": "NiCu", "space_group": "Pmmn", "property": "magnetic moments under pressure", "method": {"name": "r²SCAN, from cells of slightly less and more volume with the shape and atoms relaxed, at 0 K", "program": "dft", "known_error": "In our tests of r²SCAN on three strongly magnetic metals, the net moment's fall with pressure was within 12% of the measured one in two of them, but three times too small in YFe₂, and in 29 crystals whose d ln m/d ln V was 1 or more, another meta-GGA found no magnetic order in half, and typically differed by a factor of two in the rest."}, "notes": ["The remaining notes are on the crystal's structure and ground state.", "r²SCAN can give a metal moments that are too large, or that the real one lacks, and can choose the wrong order."], "caution": "Some of these results are doubtful; see the notes after them.", "structure": {"origin_choice": 2, "cell": {"a": 2.492, "b": 3.501, "c": 5.01}, "sites": [["Ni", "2a", 0.25, 0.25, 0.1173], ["Cu", "2a", 0.25, 0.25, 0.6258]], "relaxed_in": "r²SCAN", "starting_structure": "a calculated one from the Alexandria database"}, "values": {"log_moment_slope_with_log_volume": 1.91, "hydrostatic_bulk_modulus_GPa": 188}, "ground_state": {"method": "r²SCAN", "program": "dft", "energy_above_hull_meV_per_atom": 49, "magnetic_order": "antiferromagnetic", "kind_of_order_is_decided_in_this_method": false}, "notes_on_the_results": {"notes": ["With 2% less and more volume (steps of 0.02 in ln V), and the shape and atoms relaxed, in the same magnetic order, the pressure changes by +3.95 and −3.56 GPa, which is a bulk modulus of 188 GPa. Each 1% of volume changes a by 0.35%, b by 0.29% and c by 0.36%.", "The integral of the spin density's size, which is 0.34 μB per atom, changes by −3.72% when squeezed and by +3.90% when stretched, so d ln m/d ln V is 1.91.", "Its elastic constants didn't settle whether the structure is mechanically stable, and these results are for it with its symmetry kept.", "The remaining notes are on the crystal's structure and ground state.", "Another structure of this formula, one from the Materials Project in space group R-3m, lies 10 meV per atom below the crystal.", "The magnetic order is undecided, since the lowest states are too close to rank with confidence."]}, "run_times": {"this_property": ["r²SCAN relaxation in a fixed cell, 8 runs (8 atoms, 960 k-points, spin-polarised): from 15 s (1 step) to 29 s (3 steps) on 16 vCPUs (AMD EPYC), summing to 3.0 min."]}}